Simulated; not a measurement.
{"formula": "V2O3F", "space_group": "Amm2", "property": "refractive index and optical absorption", "method": {"name": "r²SCAN+U by independent particles, moved to HSE06's gap, without excitons, local fields, phonons or spin–orbit coupling", "program": "dft", "known_error": "We have no test on magnets, and in our tests on 54 other crystals with direct gaps over 1.2 eV, it missed the refractive index measured below the gap by 3% on average."}, "notes": ["HSE06 can hold up moments and open a false gap in a compound that is really a metal, as many with one d electron or a mixed valence are.", "The onsets share the error of HSE06's gap. In our tests on seven magnetic oxides of Ti or V, HSE06's gap was 0.9 to 2.2 eV wider than the measured one.", "Coordinates of k are in the reciprocal axes of the conventional cell.", "The remaining notes are on the crystal's structure and ground state.", "In our tests on oxides, the gap in r²SCAN with a U missed measured ones by 0.5 eV on average, and was about as often too wide as too narrow.", "r²SCAN+U can choose the wrong magnetic order, or give one to a crystal that really has none."], "caution": "Some of these results are doubtful; see the notes after them.", "values": {"refractive_index_at_long_wavelengths": 2.53, "electronic_permittivity": 6.38, "refractive_index_at_589_nm": 3.56, "refractive_index_at_589_nm_by_polarisation": {"along a": 3.68, "along b": 3.86, "along c": 3.1}, "birefringence_at_long_wavelengths": 0.231, "birefringence_at_589_nm": 0.766, "abbe_number": null, "onset_of_direct_absorption_at_1_per_μm_eV": 2.1, "onset_above_band_gap_eV": 0.18, "onset_of_direct_absorption_at_10_per_μm_eV": 2.15, "direct_absorption_at_589_nm_per_μm": 2.2, "efficiency_of_an_ideal_solar_cell_0.5_μm_thick_by_direct_absorption_percent": 18.5}, "structure": {"cell": {"a": 2.985, "b": 6.293, "c": 6.684}, "sites": [["V", "2a", 0, 0, 0], ["V", "2b", 0.5, 0, 0.4554], ["O", "2a", 0, 0, 0.2629], ["O", "4e", 0.5, 0.1942, 0.9601], ["F", "2a", 0, 0, 0.6618]], "relaxed_in": "r²SCAN+U (U = 1 eV on V)", "starting_structure": "a calculated one from the Alexandria database"}, "ground_state": {"method": "r²SCAN+U", "program": "dft", "energy_above_hull_meV_per_atom": 5, "magnetic_order": "ferromagnetic"}, "notes_on_the_results": {"notes": ["Every transition is moved up by 1.35 eV, which makes the least direct gap 2.10 eV, as in HSE06. The band gap in HSE06 is 1.93 eV, and without phonons nothing is absorbed between the two.", "The transition across r²SCAN+U's least direct gap, at a point near k = (0.5, 0.67, 0), is weak: its Kane energy 2|p|²/m is 0.04 eV, as a mean over polarisations (0.11 along a, 0.00 along b and 0.00 along c). The first transition at that point whose mean Kane energy is 1 eV or more lies 1.99 eV higher. But absorption is strong just above that gap, so the transition across the least direct gap doesn't describe the edge.", "Up to 9 eV, the mean ε₂, smoothed, has peaks of 7.3 at 2.6 eV, 4.3 at 5.1 eV and 5.5 at 6.3 eV.", "Light of 589 nm lies above the direct gap, so the index there is the real part of a complex one, which we haven't tested and which can change fast with the wavelength. The mean index rises by 0.0044 from 656 to 486 nm, for an Abbe number of 590.4, which doesn't count, since the crystal absorbs at or near those wavelengths.", "Sunlight (AM1.5G) offers 16.2 mA/cm² above the band gap of 1.93 eV, of which a film 500 nm thick on a mirror, with no reflection at its front, absorbs 12.4. With only the radiative loss of a perfect absorber with that gap, a film's efficiency would be 18.5%. That is as uncertain as the absorption near the edge.", "The shift exceeds the gap that it corrects, so the strength of the absorption near the edge is uncertain. Where that absorption is strong, the index is uncertain too, even at long wavelengths. In a magnet one shift for all transitions is crude, and those within an ion's own shell, which colour many such crystals, are missing.", "The remaining notes are on the crystal's structure and ground state.", "The crystal lies 5 meV per atom above another structure of this formula, one from the Materials Project in space group Imma."]}, "run_times": {"this_property": ["HSE06 single point with band energies (6 atoms, 147 k-points, bands at 8 k-points, spin-polarised): 61 s on 16 vCPUs (AMD EPYC).", "r²SCAN+U single point with independent-particle optics, 2 runs (6 atoms, 768 k-points, spin-polarised): 1.8 min (1 k-point for the optics, 19 empty bands) and 8.7 min (26 empty bands) on 4 vCPUs (AMD EPYC).", "Together these used 58 vCPU-minutes."]}}